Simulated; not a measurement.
{"formula": "SrPd2SnSb", "space_group": "P4/nmm", "property": "optical response and colour of a metal", "method": {"name": "r²SCAN", "program": "dft", "known_error": "In our tests on 21 metals, its reflectance near 633 nm missed the measured one by 4 percentage points in the median, but by 19 to 28 in copper, TiN and AuAl₂, and in an earlier test by 38 in VN."}, "notes": ["The spectrum is that of independent particles, without local fields or spin–orbit coupling. The free electrons' damping isn't calculated, but taken as 0.1 eV. The transitions between bands are smeared by 0.1 eV, and their lifetimes, which would smooth peaks and dips, are left out.", "A reflectance is a flat surface's at normal incidence, and the colour is that of its mirror reflection in daylight. They and ε are means over polarisations. The film is free-standing and has that mean ε, and the sunlight is AM1.5G. The sphere is far smaller than the wavelength, and a value for a range is a mean over photon energy. The dip is the lowest clear local minimum from 390 to 750 nm, and its place is only rough.", "The lowest plasmon is taken as the first energy at which ε₁ rises through zero with an ε₂ under 2, or under 5 if that zero is sharp. The strongest peak of energy loss can lie far higher. Over 8 eV ε₁ often grazes zero, so the plasmon can be many eV wide, and another zero could have counted. Its energy hasn't been tested against measurement."], "structure": {"origin_choice": 2, "cell": {"a": 4.593, "c": 10.965}, "sites": [["Sr", "2c", 0.25, 0.25, 0.2416], ["Pd", "2a", 0.75, 0.25, 0], ["Pd", "2c", 0.25, 0.25, 0.6313], ["Sn", "2b", 0.75, 0.25, 0.5], ["Sb", "2c", 0.25, 0.25, 0.8726]], "relaxed_in": "r²SCAN", "starting_structure": "a calculated one from the Open Quantum Materials Database"}, "values": {"unscreened_plasma_energy_of_free_electrons_eV": 5.08, "least_unscreened_plasma_energy_over_polarisations_eV": 4.58, "polarisation_of_plasmon_and_onset": "across c", "lowest_plasmon_eV": 12.58, "interband_onset_eV": null, "reflectance_percent": {"450 nm": 23, "550 nm": 63, "633 nm": 67, "650 nm": 67}, "permittivity_at_633_nm": {"ε1": -8.9, "ε2": 9.0}, "dip_in_reflectance": {"wavelength_nm": 440, "reflectance_percent": 20}, "interband_ε2": {"0.5 eV": 48, "0.75 eV": 32, "1 eV": 23, "1.25 eV": 18, "1.5 eV": 17, "2 eV": 8.1, "3 eV": 4.5, "5 eV": 6.5}, "plasmonic_quality_−ε1/ε2_at_633_nm": 0.99, "colour_CIELAB": {"L*": 82, "a*": -8, "b*": 37, "C*": 38}, "sunlight_absorbed_by_an_opaque_piece_percent": 37, "daylight_through_a_10_nm_film_percent": 52, "width_of_hyperbolic_range_eV": 0.0, "absorption_of_a_small_sphere_in_water_um2_per_um3": {"400 to 700 nm": 35, "700 to 1350 nm": 5.9}, "mean_interband_ε2_from_800_to_2500_nm": 26}, "ground_state": {"method": "r²SCAN", "program": "dft", "energy_above_hull_meV_per_atom": 0, "magnetic_order": "none"}, "notes_on_the_results": {"notes": ["The free electrons' plasma energy is 5.08 eV (5.3 across c and 4.6 along c). The plasmon is given for light polarised across c, where the crystal conducts best. That polarisation's ε₁ first rises through zero at 2.69 eV, but with an ε₂ of 4.4 that is too damped to count as a plasmon. With such a loss a zero counts only if its width is under a fifth of its energy, and this one's width is 0.75 eV. The lowest zero that is sharp, or has little loss, is the plasmon at 12.58 eV. By axis, the lowest plasmons are: none under 8 eV (a zero at 2.69 eV is too damped) across c and 2.73 eV along c.", "Up to 8 eV, the mean ε₂ of the transitions between bands has local peaks of 7.9 at 4.1 eV and 5.1 at 7.4 eV. For light polarised across c, the ε₂ of the transitions between bands is already over 1 at 0.3 eV, the lowest energy that is looked at, so no onset is given. A clear window, in which it stays under 1 just above the plasmon, is looked for only where the plasmon lies under 5 eV.", "At 633 nm, depending on the polarisation, it reflects 65% across c and 70% along c, a contrast of 5 points.", "Between 0.5 and 5 eV, a small sphere of it in water absorbs with its most prominent peak at 2.50 eV, where its cross-section for each volume is 75 μm² per μm³ and ε is −3.1 + 2.2i for the polarisation that absorbs most. The sphere's plasmon needs ε₁ near −3.5 and a small ε₂.", "From 6.59 eV to 6.89 eV, ε₁ is negative for one polarisation and positive for another, and that is the widest of several such stretches. But to count as hyperbolic it has to be larger in size than ε₂ in both, and no such range is 0.05 eV wide. Within that stretch it comes nearest at 6.68 eV, where ε is −0.29 + 4.6i across c and 0.29 + 3.6i along c.", "The remaining notes are on the crystal's structure and ground state.", "The crystal's relaxation began in space group P2_1/m with 10 atoms in the primitive cell, and ended within 0.03 Å of the higher symmetry of space group P4/nmm."]}, "run_times": {"this_property": ["r²SCAN single point with independent-particle optics (10 atoms, 252 k-points, 126-point k-mesh for the optics, 173 bands, k·p interpolation between the k-points): 2.8 min on 4 vCPUs (AMD EPYC)."]}}